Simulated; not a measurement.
{"formula": "YCuAs2", "space_group": "P4/nmm", "property": "surface energy and work function", "of": {"face": "(1 0 2)", "termination": "CuAs, with Y at 0.09 Å beneath it as cut"}, "method": {"name": "r²SCAN on a slab", "program": "dft", "known_error": "In our r²SCAN tests, work functions were 0.2 eV too low on average and up to 0.7 (37 faces of 16 crystals), and five elements' mean surface energies within 21% of measurement; compounds' are untested."}, "notes": ["The surface stress is rough: in our test on one face of a metal, it went from 0.8 to 1.9 N/m with the mesh and the thickness.", "The slab is bare and stoichiometric. A learned potential (PET-OMat) chose its cut and starting positions, from which r²SCAN relaxed it. A reconstruction may have been missed, and no other thickness was tried."], "values": {"surface_energy_J_per_m2": 0.9, "work_function_eV": 3.92, "tensile_surface_stress_averaged_over_directions_N_per_m": 0.0, "outer_atoms_move_out_from_slab_middle_A": {"Cu": -0.36, "As": 0.02}}, "structure": {"origin_choice": 2, "cell": {"a": 3.884, "c": 9.925}, "sites": [["Y", "2c", 0.25, 0.25, 0.2643], ["Cu", "2a", 0.75, 0.25, 0], ["As", "2b", 0.75, 0.25, 0.5], ["As", "2c", 0.25, 0.25, 0.8429]], "relaxed_in": "r²SCAN", "starting_structure": "a measured one from the Crystallography Open Database", "slab": {"atoms": 32, "thickness_A": 12.2, "surface_cell": {"a": 3.88, "b": 12.6, "gamma": 90.0}}}, "ground_state": {"method": "r²SCAN", "program": "dft", "energy_above_hull_meV_per_atom": 0, "magnetic_order": "none"}, "notes_on_the_results": {"notes": ["The cut breaks 12.3 Y–As (2.95 to 3.04 Å), 12.3 Y–Cu (3.26 Å), 4.1 As–As (2.75 Å), 4.1 Cu–As (2.49 Å) and 4.1 Cu–Cu (2.75 Å) bonds per nm², for the two new faces together."]}, "run_times": {"this_property": ["The learned potential PET-OMat, first guess at the structure, which DFT may not use (8 atoms): 6 s on 4 vCPUs (AMD EPYC).", "The learned potential PET-OMat, screening and relaxations of candidate slabs, 3 runs (at most 112 atoms): from 20 s (1 face) to 2.7 min (12 faces) on 16 vCPUs (AMD EPYC), summing to 3.6 min.", "r²SCAN relaxation in a fixed cell, 3 runs (cell with vacuum): from 49 s (32 atoms, 50 k-points, 6 steps) to 94 s (32 atoms, 30 k-points, 7 steps) on 16 vCPUs (AMD EPYC), summing to 3.4 min.", "r²SCAN single point, 4 runs: from 21 s (16 atoms, 686 k-points) to 53 s (32 atoms, 98 k-points, cell with vacuum) on 16 vCPUs (AMD EPYC), summing to 2.7 min.", "r²SCAN single point, 2 runs (8 atoms): 38 s (1,428 k-points) and 57 s (1,540 k-points) on 4 vCPUs (AMD EPYC).", "Together these used 2.7 vCPU-hours.", "These runs were for 3 cuts of its faces together."]}}